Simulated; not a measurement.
{"formula": "MgZnCo4S8", "space_group": "F-43m", "property": "effective masses", "method": {"name": "r²SCAN without spin–orbit coupling or phonons, as the bare bands' conductivity masses, averaged over each edge's carriers at 300 K", "program": "The DFT code and BoltzTraP2 26.3.1", "known_error": "We have no test on the edges of a gap that may lie between d levels, whose masses depend strongly on the functional."}, "notes": ["The distance to the next band is the least at one k-point, among the states within 0.1 eV of the edge.", "Coordinates of k are in the reciprocal axes of the conventional cell."], "caution": "Some of these results are doubtful; see the notes after them.", "values": {"electron_mass_mₑ": 0.84, "electron_density_of_states_mass_mₑ": 3.5, "effective_density_of_conduction_states_at_300_K_per_cm3": 1.6e+20, "conduction_bottom_at": "near k = (1, 0.11, 0.08)", "distance_to_the_next_conduction_band_eV": 0.0, "hole_mass_mₑ": 3.0, "hole_density_of_states_mass_mₑ": 15, "effective_density_of_valence_states_at_300_K_per_cm3": 1.4e+21, "valence_top_at": "near k = (0.44, 0.33, 0)", "distance_to_the_next_valence_band_eV": 0.0}, "structure": {"cell": {"a": 9.672}, "sites": [["Mg", "4a", 0, 0, 0], ["Zn", "4c", 0.25, 0.25, 0.25], ["Co", "16e", 0.6254, 0.6254, 0.6254], ["S", "16e", 0.3898, 0.3898, 0.3898], ["S", "16e", 0.8576, 0.8576, 0.8576]], "relaxed_in": "r²SCAN", "starting_structure": "a calculated one from the Materials Project"}, "ground_state": {"method": "r²SCAN", "program": "dft", "energy_above_hull_meV_per_atom": 40, "magnetic_order": "none"}, "notes_on_the_results": {"notes": ["HSE06 puts the conduction bottom at X, so the electrons' masses may differ from these.", "HSE06 puts the valence top at Γ, so the holes' masses may differ from these.", "The gap of these bands, 1.08 eV, is well under HSE06's with spin–orbit coupling, 1.81, but HSE06 can overstate the gaps of such compounds, so either may be the nearer.", "The remaining notes are on the crystal's structure and ground state.", "At its size, the gap in r²SCAN is typically 20 to 40% too narrow, by our tests, and can be under half the real one."]}, "run_times": {"this_property": ["r²SCAN single point with band energies, 3 runs (14 atoms, 4×4×4 k-mesh): from 10 s (bands at 16 k-points) to 37 s (bands at 36 k-points) on 4 vCPUs, summing to 59 s.", "r²SCAN single point with band energies, 4 runs (14 atoms, 4×4×4 k-mesh): from 13 s (bands at 92 k-points) to 30 s (bands at 320 k-points) on 16 vCPUs (AMD EPYC), summing to 82 s.", "BoltzTraP2, band interpolation and Boltzmann transport (14 atoms, 10 bands, 348 irreducible k-points): 10 s on 4 vCPUs (AMD EPYC).", "Together these used 26 vCPU-minutes."]}}